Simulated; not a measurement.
{"formula": "Nb2Pd9In", "space_group": "P4/mmm", "property": "relaxed structure and formation energy", "method": {"name": "r²SCAN", "program": "dft", "known_error": "On alloys and other crystals with few anions or none in our tests, it missed measured formation enthalpies by 0.05 eV per atom and volumes by 1.5% on average. Its competing phases and elements may have used any of our builds. Put on one zero, their energies agreed within 0.13 meV per atom in nine of ten, but about one magnetic run in fifty ended in another state."}, "notes": ["A learned potential took the relaxation's first steps, and DFT finished it. No distortion of lower symmetry was looked for, except any that an order of spins or orbitals brings, so the crystal may be unstable against one.", "The hull is built from a list of measured and predicted phases of these elements, in the same method. Most of those were relaxed by a learned potential and then loosely by DFT, which in a few left the potential's cell as it was.", "In our tests the cohesive energies of 22 transition metals missed by 0.4 eV per atom on average, and a compound carries its elements' errors in proportion.", "The states at the Fermi level are averaged over about 0.1 eV.", "A label such as Pd1 counts that element's sites, in the structure's order.", "The formation energy is relative to bcc Nb, fcc Pd (ferromagnetic in r²SCAN, unlike the real metal; the moments lower that metal by about 10 meV per Pd atom) and tetragonal In.", "Our list of phases has no other structure of this formula, so none was compared."], "caution": "Some of these results are doubtful; see the notes after them.", "structure": {"cell": {"a": 3.947, "c": 11.954}, "sites": [["Nb", "2g", 0, 0, 0.3304], ["Pd", "1c", 0.5, 0.5, 0], ["Pd", "2e", 0, 0.5, 0.5], ["Pd", "2h", 0.5, 0.5, 0.3381], ["Pd", "4i", 0, 0.5, 0.1756], ["In", "1a", 0, 0, 0]], "relaxed_in": "r²SCAN", "before_relaxation": {"source": "a calculated one from the Alexandria database", "space_group": "P4/mmm", "cell": {"a": 3.986, "c": 12.06}, "sites": [["Nb", "2g", 0, 0, 0.3308], ["Pd", "1c", 0.5, 0.5, 0], ["Pd", "2e", 0, 0.5, 0.5], ["Pd", "2h", 0.5, 0.5, 0.3379], ["Pd", "4i", 0, 0.5, 0.1756], ["In", "1a", 0, 0, 0]]}}, "values": {"formation_energy_eV_per_atom": -0.439, "energy_above_hull_meV_per_atom": 44, "cohesive_energy_eV_per_atom": 4.79, "band_gap_eV": 0.0, "states_at_fermi_level_per_eV_per_atom": 0.76, "unenhanced_sommerfeld_coefficient_mJ_per_K2_per_mol_of_atoms": 1.8, "density_g_per_cm3": 11.22, "volume_Å3_per_atom": 15.52, "magnetic_order": "ferromagnetic", "kind_of_order_is_decided_in_this_method": false, "net_moment_μB_per_formula_unit": 0.48, "dimensions_of_bonding": 3, "is_polar": false, "nearest_neighbours_Å": {"Nb–Pd": 2.71, "Pd–Pd": 2.76, "Pd–In": 2.79}, "neighbours": {"Nb": "12 Pd (4 at 2.71, 4 at 2.79 and 4 at 2.83 Å) [cuboctahedron]", "Pd1": "4 In at 2.79 Å and 8 Pd at 2.88 Å [cuboctahedron]", "Pd2": "8 Pd (4 at 2.76 and 4 at 2.79 Å) and 4 Nb at 2.83 Å [cuboctahedron]", "Pd3": "8 Pd (4 at 2.76 and 4 at 2.77 Å) and 4 Nb at 2.79 Å [cuboctahedron]", "Pd4": "2 Nb at 2.71 Å, 8 Pd (2 at 2.77, 4 at 2.79 and 2 at 2.88 Å) and 2 In at 2.88 Å [cuboctahedron]", "In": "12 Pd (4 at 2.79 and 8 at 2.88 Å) [cuboctahedron]"}, "shortest_distances_of_other_pairs_Å": {"Nb–Nb": 3.95, "In–In": 3.95, "Nb–In": 3.95}, "lowest_mixture_of_other_formulas": [{"formula": "NbPd6In", "space_group": "P4/mmm", "share_of_atoms": 0.667, "formation_energy_eV_per_atom": -0.503, "structure_is_from": "OQMD"}, {"formula": "NbPd3", "space_group": "Pmmn", "share_of_atoms": 0.333, "formation_energy_eV_per_atom": -0.442, "structure_is_from": "the Materials Project"}], "energy_above_that_mixture_meV_per_atom": 44}, "notes_on_the_results": {"notes": ["The magnetic order is undecided, since the lowest states are too close to rank with confidence. DFT often gives a metal weak moments that the real one lacks, so this one's may not be real."]}, "run_times": {"relaxation_and_ground_state": ["The learned potential PET-MAD, first guess at the structure, which DFT may not use (12 atoms): 15 s on 4 vCPUs (AMD EPYC).", "r²SCAN single point, 12 runs (12 atoms): from 13 s (50 k-points, spin-polarised) to 40 s (243 k-points, spin-polarised, light settings) on 4 vCPUs (Intel Xeon), summing to 5.2 min.", "r²SCAN single point, 2 runs (12 atoms, spin-polarised): 20 s (243 k-points, light settings) and 29 s (486 k-points) on 16 vCPUs (Intel Xeon).", "r²SCAN relaxation (12 atoms, 196 k-points, 5 steps): 13 s on 16 vCPUs (Intel Xeon).", "r²SCAN single point with band energies (12 atoms, 486 k-points, bands at 126 k-points, spin-polarised): 28 s on 16 vCPUs (Intel Xeon).", "Together these used 46 vCPU-minutes."]}}